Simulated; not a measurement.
{"series": "The ions of FeX, in the gas", "what_changes": "the ligand X", "about": "These values are gathered from the members' own records, and the series may have further members that aren't given here. A pair of members is compared in the methods that have both. The methods disagree on it if two put it in opposite orders, each by more than any stated margin, and it's otherwise too close to tell if one is within that margin. Signs are counted likewise. A percentage is null where the mean size is within the margin. Agreement between methods doesn't show that they're right.", "quantities": [{"quantity": "the vertical ionisation energy, in eV", "methods_and_checks": ["Single points in PySCF, in a triple-zeta basis with diffuse functions (quadruple zeta for CCSD(T)), on ωB97X-D3(BJ) structures, with a shared spin–orbit shift and, unless the value is vertical, zero-point energy. A member may never have been made. The check that follows covers only the members that are marked as within it. On 24 measured vertical ionisation energies of transition metals' compounds (d⁰ and d¹⁰ halides and oxides, metallocenes and two carbonyls), ωB97M-V is off by a mean of 0.22 eV (2.3%), which passes the limit of 5% that was set beforehand, as do its trends."], "members": [{"member": "FeCp (X = Cp)", "note": "It's within the check. The quartet of FeCp lies too close to its sextet to be sure of its spin.", "ωB97M-V": 6.65, "PBE0-D3(BJ)": 6.78, "r²SCAN-D4": 6.86, "B2GP-PLYP-D3(BJ)": 6.83, "CCSD(T)": 6.93}, {"member": "Fe(allyl) (X = allyl, allyl)", "note": "The methods disagree on the spin of Fe(allyl): the quartet is lower in ωB97M-V, by up to 0.06 eV. The relaxed Fe(allyl) is taken as the sextet in every method.", "ωB97M-V": 6.52, "PBE0-D3(BJ)": 6.71, "r²SCAN-D4": 6.83, "B2GP-PLYP-D3(BJ)": 6.68, "CCSD(T)": 6.86}, {"member": "FeH (X = H)", "note": "In the reference determinant of CCSD(T), FeH is a mixture of spins (⟨S²⟩ is 4.38, against 3.75 for a pure quartet), which makes CCSD(T) and B2GP-PLYP-D3(BJ) less sure.", "ωB97M-V": 7.61, "PBE0-D3(BJ)": 7.46, "r²SCAN-D4": 7.68, "B2GP-PLYP-D3(BJ)": 7.19, "CCSD(T)": 7.39}, {"member": "FeMe (X = Me)", "note": "In the reference determinant of CCSD(T), FeMe is a mixture of spins (⟨S²⟩ is 4.38, against 3.75 for a pure quartet), which makes CCSD(T) and B2GP-PLYP-D3(BJ) less sure.", "ωB97M-V": 7.21, "PBE0-D3(BJ)": 7.02, "r²SCAN-D4": 7.19, "B2GP-PLYP-D3(BJ)": 6.84, "CCSD(T)": 7.04}, {"member": "FeF (X = F)", "note": "The quartet of FeF lies too close to its sextet to be sure of its spin.", "ωB97M-V": 8.17, "PBE0-D3(BJ)": 8.37, "r²SCAN-D4": 8.44, "B2GP-PLYP-D3(BJ)": 8.32, "CCSD(T)": 8.36}, {"member": "FeCl (X = Cl)", "note": "The methods disagree on the spin of FeCl: the quartet is lower in ωB97M-V, by up to 0.14 eV. The relaxed FeCl is taken as the sextet in every method.", "ωB97M-V": 7.96, "PBE0-D3(BJ)": 8.11, "r²SCAN-D4": 8.14, "B2GP-PLYP-D3(BJ)": 8.11, "CCSD(T)": 8.16}, {"member": "FeBr (X = Br)", "note": "The methods disagree on the spin of FeBr: the quartet is lower in ωB97M-V, by up to 0.17 eV. The relaxed FeBr is taken as the sextet in every method.", "ωB97M-V": 7.85, "PBE0-D3(BJ)": 7.97, "r²SCAN-D4": 7.98, "B2GP-PLYP-D3(BJ)": 7.99, "CCSD(T)": 8.04}, {"member": "FeI (X = I)", "note": "The methods disagree on the spin of FeI: the quartet is lower in ωB97M-V, by up to 0.26 eV. The relaxed FeI is taken as the sextet in every method.", "ωB97M-V": 7.62, "PBE0-D3(BJ)": 7.69, "r²SCAN-D4": 7.68, "B2GP-PLYP-D3(BJ)": 7.72, "CCSD(T)": 7.76}, {"member": "Fe(OH) (X = OH, hydroxo)", "note": "The methods disagree on the spin of Fe(OH): the quartet is lower in ωB97M-V, by up to 0.06 eV. The relaxed Fe(OH) is taken as the sextet in every method.", "ωB97M-V": 7.55, "PBE0-D3(BJ)": 7.72, "r²SCAN-D4": 7.75, "B2GP-PLYP-D3(BJ)": 7.7, "CCSD(T)": 7.76}, {"member": "Fe(O2CH) (X = O2CH, formato)", "note": "The quartet of Fe(O2CH) lies too close to its sextet to be sure of its spin.", "ωB97M-V": 7.51, "PBE0-D3(BJ)": 7.66, "r²SCAN-D4": 7.7, "B2GP-PLYP-D3(BJ)": 7.65, "CCSD(T)": 7.72}, {"member": "Fe(acac) (X = acac, acetylacetonato)", "note": "The methods disagree on the spin of Fe(acac): the quartet is lower in ωB97M-V, by up to 0.03 eV. The relaxed Fe(acac) is taken as the sextet in every method.", "ωB97M-V": 6.42, "PBE0-D3(BJ)": 6.54, "r²SCAN-D4": 6.56, "B2GP-PLYP-D3(BJ)": 6.59, "CCSD(T)": 6.66}, {"member": "Fe(iPr-amd) (X = iPr-amd, N,N'-diisopropylacetamidinato)", "note": "The quartet of Fe(iPr-amd) lies too close to its sextet to be sure of its spin.", "ωB97M-V": 5.88, "PBE0-D3(BJ)": 5.97, "r²SCAN-D4": 5.95, "B2GP-PLYP-D3(BJ)": 6.0}], "agreement": {"margin": 0.05, "all methods": {"on_each_member's_sign": {"agree": 12, "disagree": 0}, "on_each_pair's_order": {"agree": 58, "disagree": 3, "too_close_to_tell": 5}}, "PBE0-D3(BJ) against ωB97M-V": {"on_each_member's_sign": {"agree": 12, "disagree": 0}, "on_each_pair's_order": {"agree": 60, "disagree": 2, "too_close_to_tell": 4}, "mean_difference": 0.0875, "mean_absolute_difference_as_percent_of_the_mean_size": 2.0, "mean_absolute_difference_in_changes_between_members_as_percent_of_their_mean_size": 15.5}, "r²SCAN-D4 against ωB97M-V": {"on_each_member's_sign": {"agree": 12, "disagree": 0}, "on_each_pair's_order": {"agree": 59, "disagree": 2, "too_close_to_tell": 5}, "mean_difference": 0.151, "mean_absolute_difference_as_percent_of_the_mean_size": 2.1, "mean_absolute_difference_in_changes_between_members_as_percent_of_their_mean_size": 13.5}, "B2GP-PLYP-D3(BJ) against ωB97M-V": {"on_each_member's_sign": {"agree": 12, "disagree": 0}, "on_each_pair's_order": {"agree": 60, "disagree": 2, "too_close_to_tell": 4}, "mean_difference": 0.0558, "mean_absolute_difference_as_percent_of_the_mean_size": 2.6, "mean_absolute_difference_in_changes_between_members_as_percent_of_their_mean_size": 22.2}, "CCSD(T) against ωB97M-V": {"on_each_member's_sign": {"agree": 11, "disagree": 0}, "on_each_pair's_order": {"agree": 49, "disagree": 2, "too_close_to_tell": 4}, "mean_difference": 0.146, "mean_absolute_difference_as_percent_of_the_mean_size": 2.9, "mean_absolute_difference_in_changes_between_members_as_percent_of_their_mean_size": 26.1}}}, {"quantity": "the adiabatic ionisation energy, in eV", "methods_and_checks": ["Single points in PySCF, in a triple-zeta basis with diffuse functions (quadruple zeta for CCSD(T)), on ωB97X-D3(BJ) structures, with a shared spin–orbit shift and, unless the value is vertical, zero-point energy. A member may never have been made. Each ion has the lowest form that any start reached. Other isomers weren't searched for, and may lie lower. The check that follows covers only the members that are marked as within it. On 23 measured adiabatic ionisation energies of transition metals' compounds (small oxides, carbonyls, Cp compounds and three monofluorides), ωB97M-V is off by a mean of 0.22 eV (2.9%), which passes the limit of 5% that was set beforehand, as do its trends."], "members": [{"member": "FeCp (X = Cp)", "note": "It's within the check. The quartet of FeCp lies too close to its sextet to be sure of its spin.", "ωB97M-V": 6.49, "PBE0-D3(BJ)": 6.62, "r²SCAN-D4": 6.67, "B2GP-PLYP-D3(BJ)": 6.67, "CCSD(T)": 6.72}, {"member": "Fe(allyl) (X = allyl, allyl)", "note": "The methods disagree on the spin of Fe(allyl): the quartet is lower in ωB97M-V, by up to 0.06 eV. The relaxed Fe(allyl) is taken as the sextet in every method. The quintet of Fe(allyl)⁺ lies too close to its triplet to be sure of its spin. Its own record has more doubts.", "ωB97M-V": 6.37, "PBE0-D3(BJ)": 6.63, "r²SCAN-D4": 6.55, "B2GP-PLYP-D3(BJ)": 6.49, "CCSD(T)": 6.62}, {"member": "FeH (X = H)", "note": "In the reference determinant of CCSD(T), FeH is a mixture of spins (⟨S²⟩ is 4.38, against 3.75 for a pure quartet), which makes CCSD(T) and B2GP-PLYP-D3(BJ) less sure.", "ωB97M-V": 7.62, "PBE0-D3(BJ)": 7.47, "r²SCAN-D4": 7.69, "B2GP-PLYP-D3(BJ)": 7.2, "CCSD(T)": 7.4}, {"member": "FeMe (X = Me)", "note": "In the reference determinant of CCSD(T), FeMe is a mixture of spins (⟨S²⟩ is 4.38, against 3.75 for a pure quartet), which makes CCSD(T) and B2GP-PLYP-D3(BJ) less sure.", "ωB97M-V": 7.21, "PBE0-D3(BJ)": 7.01, "r²SCAN-D4": 7.17, "B2GP-PLYP-D3(BJ)": 6.84, "CCSD(T)": 7.04}, {"member": "FeF (X = F)", "note": "The quartet of FeF lies too close to its sextet to be sure of its spin.", "ωB97M-V": 8.07, "PBE0-D3(BJ)": 8.26, "r²SCAN-D4": 8.31, "B2GP-PLYP-D3(BJ)": 8.22, "CCSD(T)": 8.25}, {"member": "FeCl (X = Cl)", "note": "The methods disagree on the spin of FeCl: the quartet is lower in ωB97M-V, by up to 0.14 eV. The relaxed FeCl is taken as the sextet in every method.", "ωB97M-V": 7.82, "PBE0-D3(BJ)": 7.97, "r²SCAN-D4": 7.98, "B2GP-PLYP-D3(BJ)": 7.99, "CCSD(T)": 8.01}, {"member": "FeBr (X = Br)", "note": "The methods disagree on the spin of FeBr: the quartet is lower in ωB97M-V, by up to 0.17 eV. The relaxed FeBr is taken as the sextet in every method.", "ωB97M-V": 7.71, "PBE0-D3(BJ)": 7.83, "r²SCAN-D4": 7.83, "B2GP-PLYP-D3(BJ)": 7.87, "CCSD(T)": 7.9}, {"member": "FeI (X = I)", "note": "The methods disagree on the spin of FeI: the quartet is lower in ωB97M-V, by up to 0.26 eV. The relaxed FeI is taken as the sextet in every method.", "ωB97M-V": 7.52, "PBE0-D3(BJ)": 7.61, "r²SCAN-D4": 7.57, "B2GP-PLYP-D3(BJ)": 7.66, "CCSD(T)": 7.68}, {"member": "Fe(OH) (X = OH, hydroxo)", "note": "The methods disagree on the spin of Fe(OH): the quartet is lower in ωB97M-V, by up to 0.06 eV. The relaxed Fe(OH) is taken as the sextet in every method.", "ωB97M-V": 7.44, "PBE0-D3(BJ)": 7.6, "r²SCAN-D4": 7.64, "B2GP-PLYP-D3(BJ)": 7.6, "CCSD(T)": 7.65}, {"member": "Fe(O2CH) (X = O2CH, formato)", "note": "The quartet of Fe(O2CH) lies too close to its sextet to be sure of its spin.", "ωB97M-V": 7.28, "PBE0-D3(BJ)": 7.43, "r²SCAN-D4": 7.45, "B2GP-PLYP-D3(BJ)": 7.42, "CCSD(T)": 7.42}, {"member": "Fe(acac) (X = acac, acetylacetonato)", "note": "The methods disagree on the spin of Fe(acac): the quartet is lower in ωB97M-V, by up to 0.03 eV. The relaxed Fe(acac) is taken as the sextet in every method.", "ωB97M-V": 6.07, "PBE0-D3(BJ)": 6.18, "r²SCAN-D4": 6.19, "B2GP-PLYP-D3(BJ)": 6.2, "CCSD(T)": 6.24}, {"member": "Fe(iPr-amd) (X = iPr-amd, N,N'-diisopropylacetamidinato)", "note": "The quartet of Fe(iPr-amd) lies too close to its sextet to be sure of its spin.", "ωB97M-V": 5.58, "PBE0-D3(BJ)": 5.67, "r²SCAN-D4": 5.65, "B2GP-PLYP-D3(BJ)": 5.72}], "agreement": {"margin": 0.05, "all methods": {"on_each_member's_sign": {"agree": 12, "disagree": 0}, "on_each_pair's_order": {"agree": 61, "disagree": 4, "too_close_to_tell": 1}}, "PBE0-D3(BJ) against ωB97M-V": {"on_each_member's_sign": {"agree": 12, "disagree": 0}, "on_each_pair's_order": {"agree": 61, "disagree": 2, "too_close_to_tell": 3}, "mean_difference": 0.0917, "mean_absolute_difference_as_percent_of_the_mean_size": 2.1, "mean_absolute_difference_in_changes_between_members_as_percent_of_their_mean_size": 15.3}, "r²SCAN-D4 against ωB97M-V": {"on_each_member's_sign": {"agree": 12, "disagree": 0}, "on_each_pair's_order": {"agree": 64, "disagree": 1, "too_close_to_tell": 1}, "mean_difference": 0.127, "mean_absolute_difference_as_percent_of_the_mean_size": 1.9, "mean_absolute_difference_in_changes_between_members_as_percent_of_their_mean_size": 10.0}, "B2GP-PLYP-D3(BJ) against ωB97M-V": {"on_each_member's_sign": {"agree": 12, "disagree": 0}, "on_each_pair's_order": {"agree": 63, "disagree": 3}, "mean_difference": 0.0583, "mean_absolute_difference_as_percent_of_the_mean_size": 2.7, "mean_absolute_difference_in_changes_between_members_as_percent_of_their_mean_size": 20.1}, "CCSD(T) against ωB97M-V": {"on_each_member's_sign": {"agree": 11, "disagree": 0}, "on_each_pair's_order": {"agree": 51, "disagree": 2, "too_close_to_tell": 2}, "mean_difference": 0.121, "mean_absolute_difference_as_percent_of_the_mean_size": 2.7, "mean_absolute_difference_in_changes_between_members_as_percent_of_their_mean_size": 20.7}}}, {"quantity": "the adiabatic electron affinity, in eV", "methods_and_checks": ["Single points in PySCF, in a triple-zeta basis with diffuse functions (quadruple zeta for CCSD(T)), on ωB97X-D3(BJ) structures, with a shared spin–orbit shift and, unless the value is vertical, zero-point energy. A member may never have been made. Each ion has the lowest form that any start reached. Other isomers weren't searched for, and may lie lower. The check that follows covers only the members that are marked as within it. On 36 measured adiabatic electron affinities of transition metals' compounds (mostly oxides and carbonyls, with only two halides), ωB97M-V is off by a mean of 0.20 eV (9.8%), which passes the limit of 12% that was set beforehand, as do its trends."], "members": [{"member": "FeCp (X = Cp)", "note": "The quartet of FeCp lies too close to its sextet to be sure of its spin.", "ωB97M-V": 0.87, "PBE0-D3(BJ)": 0.64, "r²SCAN-D4": 0.82, "B2GP-PLYP-D3(BJ)": 0.65, "CCSD(T)": 0.77}, {"member": "Fe(allyl) (X = allyl, allyl)", "note": "The methods disagree on the spin of Fe(allyl): the quartet is lower in ωB97M-V, by up to 0.06 eV. The relaxed Fe(allyl) is taken as the sextet in every method. In B2GP-PLYP-D3(BJ) the vertical affinity is above the adiabatic one, by up to 0.13 eV in electronic energy, which a method's own lowest structures and states couldn't give. These are single points on ωB97X-D3(BJ)'s, so at least one of the two values is poor there. Its own record has more doubts.", "ωB97M-V": 0.91, "PBE0-D3(BJ)": 0.77, "r²SCAN-D4": 0.99, "B2GP-PLYP-D3(BJ)": 0.54, "CCSD(T)": 0.89}, {"member": "FeH (X = H)", "note": "It's within the check. In the reference determinant of CCSD(T), FeH is a mixture of spins (⟨S²⟩ is 4.38, against 3.75 for a pure quartet), which makes CCSD(T) and B2GP-PLYP-D3(BJ) less sure.", "ωB97M-V": 0.69, "PBE0-D3(BJ)": 0.82, "r²SCAN-D4": 0.92, "B2GP-PLYP-D3(BJ)": 0.86, "CCSD(T)": 0.93}, {"member": "FeMe (X = Me)", "note": "In the reference determinant of CCSD(T), FeMe is a mixture of spins (⟨S²⟩ is 4.38, against 3.75 for a pure quartet), which makes CCSD(T) and B2GP-PLYP-D3(BJ) less sure.", "ωB97M-V": 0.68, "PBE0-D3(BJ)": 0.77, "r²SCAN-D4": 0.81, "B2GP-PLYP-D3(BJ)": 0.85, "CCSD(T)": 0.91}, {"member": "FeF (X = F)", "note": "The quartet of FeF lies too close to its sextet to be sure of its spin.", "ωB97M-V": 1.54, "PBE0-D3(BJ)": 1.3, "r²SCAN-D4": 1.39, "B2GP-PLYP-D3(BJ)": 1.32, "CCSD(T)": 1.43}, {"member": "FeCl (X = Cl)", "note": "The methods disagree on the spin of FeCl: the quartet is lower in ωB97M-V, by up to 0.14 eV. The relaxed FeCl is taken as the sextet in every method.", "ωB97M-V": 1.76, "PBE0-D3(BJ)": 1.52, "r²SCAN-D4": 1.67, "B2GP-PLYP-D3(BJ)": 1.5, "CCSD(T)": 1.64}, {"member": "FeBr (X = Br)", "note": "The methods disagree on the spin of FeBr: the quartet is lower in ωB97M-V, by up to 0.17 eV. The relaxed FeBr is taken as the sextet in every method.", "ωB97M-V": 1.82, "PBE0-D3(BJ)": 1.59, "r²SCAN-D4": 1.73, "B2GP-PLYP-D3(BJ)": 1.56, "CCSD(T)": 1.71}, {"member": "FeI (X = I)", "note": "The methods disagree on the spin of FeI: the quartet is lower in ωB97M-V, by up to 0.26 eV. The relaxed FeI is taken as the sextet in every method.", "ωB97M-V": 1.91, "PBE0-D3(BJ)": 1.67, "r²SCAN-D4": 1.83, "B2GP-PLYP-D3(BJ)": 1.61, "CCSD(T)": 1.77}, {"member": "Fe(OH) (X = OH, hydroxo)", "note": "The methods disagree on the spin of Fe(OH): the quartet is lower in ωB97M-V, by up to 0.06 eV. The relaxed Fe(OH) is taken as the sextet in every method.", "ωB97M-V": 1.3, "PBE0-D3(BJ)": 1.09, "r²SCAN-D4": 1.19, "B2GP-PLYP-D3(BJ)": 1.09, "CCSD(T)": 1.21}, {"member": "Fe(O2CH) (X = O2CH, formato)", "note": "The quartet of Fe(O2CH) lies too close to its sextet to be sure of its spin.", "ωB97M-V": 1.16, "PBE0-D3(BJ)": 0.96, "r²SCAN-D4": 1.06, "B2GP-PLYP-D3(BJ)": 0.97, "CCSD(T)": 1.0}, {"member": "Fe(acac) (X = acac, acetylacetonato)", "note": "It's within the check. The methods disagree on the spin of Fe(acac): the quartet is lower in ωB97M-V, by up to 0.03 eV. The relaxed Fe(acac) is taken as the sextet in every method. In r²SCAN-D4 the vertical affinity is above the adiabatic one, by up to 0.19 eV in electronic energy, which a method's own lowest structures and states couldn't give. These are single points on ωB97X-D3(BJ)'s, so at least one of the two values is poor there.", "ωB97M-V": 0.65, "PBE0-D3(BJ)": 0.49, "r²SCAN-D4": 0.72, "B2GP-PLYP-D3(BJ)": 0.45, "CCSD(T)": 0.6}, {"member": "Fe(iPr-amd) (X = iPr-amd, N,N'-diisopropylacetamidinato)", "note": "The quartet of Fe(iPr-amd) lies too close to its sextet to be sure of its spin.", "ωB97M-V": 0.58, "PBE0-D3(BJ)": 0.38, "r²SCAN-D4": 0.55, "B2GP-PLYP-D3(BJ)": 0.25}], "agreement": {"margin": 0.05, "all methods": {"on_each_member's_sign": {"agree": 12, "disagree": 0}, "on_each_pair's_order": {"agree": 57, "disagree": 5, "too_close_to_tell": 4}}, "PBE0-D3(BJ) against ωB97M-V": {"on_each_member's_sign": {"agree": 12, "disagree": 0}, "on_each_pair's_order": {"agree": 58, "disagree": 2, "too_close_to_tell": 6}, "mean_difference": -0.156, "mean_absolute_difference_as_percent_of_the_mean_size": 16.7, "mean_absolute_difference_in_changes_between_members_as_percent_of_their_mean_size": 21.3}, "r²SCAN-D4 against ωB97M-V": {"on_each_member's_sign": {"agree": 12, "disagree": 0}, "on_each_pair's_order": {"agree": 60, "disagree": 1, "too_close_to_tell": 5}, "mean_difference": -0.0158, "mean_absolute_difference_as_percent_of_the_mean_size": 8.7, "mean_absolute_difference_in_changes_between_members_as_percent_of_their_mean_size": 22.4}, "B2GP-PLYP-D3(BJ) against ωB97M-V": {"on_each_member's_sign": {"agree": 12, "disagree": 0}, "on_each_pair's_order": {"agree": 57, "disagree": 4, "too_close_to_tell": 5}, "mean_difference": -0.185, "mean_absolute_difference_as_percent_of_the_mean_size": 20.9, "mean_absolute_difference_in_changes_between_members_as_percent_of_their_mean_size": 30.3}, "CCSD(T) against ωB97M-V": {"on_each_member's_sign": {"agree": 11, "disagree": 0}, "on_each_pair's_order": {"agree": 47, "disagree": 2, "too_close_to_tell": 6}, "mean_difference": -0.0391, "mean_absolute_difference_as_percent_of_the_mean_size": 10.3, "mean_absolute_difference_in_changes_between_members_as_percent_of_their_mean_size": 24.8}}}, {"quantity": "the peak of the total cross section for ionisation by electrons, in Å²", "methods_and_checks": ["The binary-encounter-Bethe (BEB) model, on PySCF's Hartree–Fock orbitals with its threshold moved to DFT's ionisation energy, or on G₀W₀'s levels from ωB97X-D3(BJ). Both have core potentials beyond Ne. On 1 measured peak cross section of a transition metal's compound, BEB on Hartree–Fock's levels is off by 0.30 Å² (2.0%), but that is too few to judge."], "members": [{"member": "FeCp (X = Cp)", "note": "The quartet of FeCp lies too close to its sextet to be sure of its spin.", "BEB on Hartree–Fock's levels": 14.3, "BEB on G₀W₀'s levels": 15.6}, {"member": "Fe(allyl) (X = allyl, allyl)", "note": "The methods disagree on the spin of Fe(allyl): the quartet is lower in ωB97M-V, by up to 0.06 eV. The relaxed Fe(allyl) is taken as the sextet in every method.", "BEB on Hartree–Fock's levels": 11.1, "BEB on G₀W₀'s levels": 12.3}, {"member": "FeH (X = H)", "note": "Hartree–Fock settled in another electronic state than DFT's, so the sum on its levels is rougher than usual. In the reference determinant of CCSD(T), FeH is a mixture of spins (⟨S²⟩ is 4.38, against 3.75 for a pure quartet), which makes CCSD(T) and B2GP-PLYP-D3(BJ) less sure.", "BEB on Hartree–Fock's levels": 4.82, "BEB on G₀W₀'s levels": 5.12}, {"member": "FeMe (X = Me)", "note": "Hartree–Fock's electronic state is only partly like DFT's, so the sum on its levels is rougher than usual. In the reference determinant of CCSD(T), FeMe is a mixture of spins (⟨S²⟩ is 4.38, against 3.75 for a pure quartet), which makes CCSD(T) and B2GP-PLYP-D3(BJ) less sure.", "BEB on Hartree–Fock's levels": 6.89, "BEB on G₀W₀'s levels": 8.18}, {"member": "FeF (X = F)", "note": "The quartet of FeF lies too close to its sextet to be sure of its spin.", "BEB on Hartree–Fock's levels": 4.37, "BEB on G₀W₀'s levels": 5.13}, {"member": "FeCl (X = Cl)", "note": "The methods disagree on the spin of FeCl: the quartet is lower in ωB97M-V, by up to 0.14 eV. The relaxed FeCl is taken as the sextet in every method.", "BEB on Hartree–Fock's levels": 6.99, "BEB on G₀W₀'s levels": 7.49}, {"member": "FeBr (X = Br)", "note": "The methods disagree on the spin of FeBr: the quartet is lower in ωB97M-V, by up to 0.17 eV. The relaxed FeBr is taken as the sextet in every method.", "BEB on Hartree–Fock's levels": 8.0, "BEB on G₀W₀'s levels": 8.47}, {"member": "FeI (X = I)", "note": "The methods disagree on the spin of FeI: the quartet is lower in ωB97M-V, by up to 0.26 eV. The relaxed FeI is taken as the sextet in every method.", "BEB on Hartree–Fock's levels": 9.45, "BEB on G₀W₀'s levels": 9.87}, {"member": "Fe(OH) (X = OH, hydroxo)", "note": "The methods disagree on the spin of Fe(OH): the quartet is lower in ωB97M-V, by up to 0.06 eV. The relaxed Fe(OH) is taken as the sextet in every method.", "BEB on Hartree–Fock's levels": 5.43, "BEB on G₀W₀'s levels": 6.26}, {"member": "Fe(O2CH) (X = O2CH, formato)", "note": "The quartet of Fe(O2CH) lies too close to its sextet to be sure of its spin.", "BEB on Hartree–Fock's levels": 7.54, "BEB on G₀W₀'s levels": 8.79}, {"member": "Fe(acac) (X = acac, acetylacetonato)", "note": "The methods disagree on the spin of Fe(acac): the quartet is lower in ωB97M-V, by up to 0.03 eV. The relaxed Fe(acac) is taken as the sextet in every method.", "BEB on Hartree–Fock's levels": 16.6, "BEB on G₀W₀'s levels": 19.3}, {"member": "Fe(iPr-amd) (X = iPr-amd, N,N'-diisopropylacetamidinato)", "note": "The quartet of Fe(iPr-amd) lies too close to its sextet to be sure of its spin.", "BEB on Hartree–Fock's levels": 27.2, "BEB on G₀W₀'s levels": 30.8}], "agreement": {"BEB on G₀W₀'s levels against BEB on Hartree–Fock's levels": {"on_each_member's_sign": {"agree": 12, "disagree": 0}, "on_each_pair's_order": {"agree": 63, "disagree": 3}, "mean_difference": 1.22, "mean_absolute_difference_as_percent_of_the_mean_size": 11.9, "mean_absolute_difference_in_changes_between_members_as_percent_of_their_mean_size": 15.3}}}, {"quantity": "the mean static electronic polarisability, in Å³", "methods_and_checks": ["ωB97M-V without its VV10 term, in PySCF, with all electrons in x2c-TZVPPall and diffuse functions. The polarisability is the electronic part alone, from the dipole in small static fields. The check that follows covers only the members that are marked as within it. On 16 measured polarisabilities (of hydrides, halides, three metallocenes and OsO4), ωB97M-V is off by a mean of 0.31 Å³ (3.6%), which passes the limit of 6% that was set beforehand, as do its trends."], "members": [{"member": "FeCp (X = Cp)", "note": "The quartet of FeCp lies too close to its sextet to be sure of its spin.", "ωB97M-V": 13.8}, {"member": "Fe(allyl) (X = allyl, allyl)", "note": "The methods disagree on the spin of Fe(allyl): the quartet is lower in ωB97M-V, by up to 0.06 eV. The relaxed Fe(allyl) is taken as the sextet in every method.", "ωB97M-V": 12.6}, {"member": "FeH (X = H)", "note": "In the reference determinant of CCSD(T), FeH is a mixture of spins (⟨S²⟩ is 4.38, against 3.75 for a pure quartet), which makes CCSD(T) and B2GP-PLYP-D3(BJ) less sure.", "ωB97M-V": 8.41}, {"member": "FeMe (X = Me)", "note": "It has no value, since the dipole didn't change linearly with the field. In the reference determinant of CCSD(T), FeMe is a mixture of spins (⟨S²⟩ is 4.38, against 3.75 for a pure quartet), which makes CCSD(T) and B2GP-PLYP-D3(BJ) less sure."}, {"member": "FeF (X = F)", "note": "The quartet of FeF lies too close to its sextet to be sure of its spin.", "ωB97M-V": 6.42}, {"member": "FeCl (X = Cl)", "note": "The methods disagree on the spin of FeCl: the quartet is lower in ωB97M-V, by up to 0.14 eV. The relaxed FeCl is taken as the sextet in every method.", "ωB97M-V": 8.48}, {"member": "FeBr (X = Br)", "note": "The methods disagree on the spin of FeBr: the quartet is lower in ωB97M-V, by up to 0.17 eV. The relaxed FeBr is taken as the sextet in every method.", "ωB97M-V": 9.69}, {"member": "FeI (X = I)", "note": "The methods disagree on the spin of FeI: the quartet is lower in ωB97M-V, by up to 0.26 eV. The relaxed FeI is taken as the sextet in every method.", "ωB97M-V": 11.8}, {"member": "Fe(OH) (X = OH, hydroxo)", "note": "The methods disagree on the spin of Fe(OH): the quartet is lower in ωB97M-V, by up to 0.06 eV. The relaxed Fe(OH) is taken as the sextet in every method.", "ωB97M-V": 7.51}, {"member": "Fe(O2CH) (X = O2CH, formato)", "note": "The quartet of Fe(O2CH) lies too close to its sextet to be sure of its spin.", "ωB97M-V": 8.83}, {"member": "Fe(acac) (X = acac, acetylacetonato)", "note": "The methods disagree on the spin of Fe(acac): the quartet is lower in ωB97M-V, by up to 0.03 eV. The relaxed Fe(acac) is taken as the sextet in every method.", "ωB97M-V": 17.3}, {"member": "Fe(iPr-amd) (X = iPr-amd, N,N'-diisopropylacetamidinato)", "note": "The quartet of Fe(iPr-amd) lies too close to its sextet to be sure of its spin.", "ωB97M-V": 24.3}]}]}